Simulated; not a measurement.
{"formula": "NaSr2AcF8", "space_group": "Pmmm", "property": "band gap", "method": {"name": "HSE06, without phonons or spin–orbit coupling, but for the values that name the coupling", "program": "dft"}, "notes": ["The change that spin–orbit coupling makes to the gap is from HSE06 made self-consistent with it.", "Coordinates of k are in the reciprocal axes of the conventional cell."], "values": {"band_gap_eV": 7.86, "gap_type": "indirect, but nearly direct", "valence_top_at": "zone-boundary point k = (0.5, 0, 0.5)", "conduction_bottom_at": "Γ", "least_direct_gap_eV": 7.88, "least_direct_gap_at": "Γ", "band_gap_with_spin_orbit_eV": 7.86, "least_direct_gap_with_spin_orbit_eV": 7.89}, "structure": {"cell": {"a": 4.152, "b": 5.796, "c": 8.232}, "sites": [["Na", "1a", 0, 0, 0], ["Sr", "2t", 0.5, 0.5, 0.2286], ["Ac", "1c", 0, 0, 0.5], ["F", "2o", 0.5, 0.2492, 0], ["F", "2p", 0.5, 0.249, 0.5], ["F", "4u", 0, 0.2555, 0.2611]], "relaxed_in": "r²SCAN", "starting_structure": "a calculated one from the Alexandria database"}, "ground_state": {"method": "r²SCAN", "program": "dft", "energy_above_hull_meV_per_atom": 70, "band_gap_eV": 6.5, "band_gap_with_spin_orbit_eV": 6.5, "magnetic_order": "none"}, "notes_on_the_results": {"on_the_method": {"known_error": "In our tests on 19 halides to which it gave over 6 eV, HSE06 was 2 eV narrower than the measured gap on average."}}, "run_times": {"this_property": ["HSE06 single point (12 atoms, 32 k-points): 18 s on 16 vCPUs (Intel Xeon).", "HSE06 single point with band energies (12 atoms, 16 k-points, bands at 1 k-point): 13 s on 16 vCPUs (Intel Xeon).", "HSE06+SOC single point with band energies (12 atoms, 16 k-points, bands at 1 k-point): 2.0 min on 32 vCPUs (Intel Xeon).", "Together these used 72 vCPU-minutes."]}}